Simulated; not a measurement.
{"property": "adsorption energy beyond DFT", "adsorbate": "HNMe2", "adsorbate_name": "dimethylamine", "adsorbate_formula": "C2H7N", "surface": "bare α-Al₂O₃(0001)", "series": ["Adsorption of ammonia and the methylamines on bare α-Al₂O₃(0001), changing the number of methyl groups", "Adsorption of the secondary amines on bare α-Al₂O₃(0001), changing the alkyl groups", "Adsorption of HNMe2 on bare oxides, changing the oxide", "Adsorption of HNMe2 on bare Al₂O₃, changing its form and face", "Adsorption of HNMe2 on α-Al₂O₃(0001), changing how the surface is ended"], "definition": "The energy of the slab with one adsorbate, less those of the relaxed clean slab and the free adsorbate, so that a negative one means binding. It has no zero-point, thermal or spin–orbit term.", "slab": "The slab was cut from the bulk crystal, with 4 Al–O₃–Al layers, of which the lowest is held. Its back is bare and relaxed. Its cell has 56 Al and 84 O, and one adsorbate on one side, which is 0.73 per nm².", "structures": "A value beyond DFT is from single points on r²SCAN+rVV10's lattice and structures, and not at its own minimum. The structure with the adsorbate is the lowest found in which it stays whole, from poses that learned potentials proposed. Its N is bonded to 1 Al of the surface.", "methods": {"RPA": "Exact exchange and the RPA's correlation on PBEsol's orbitals, with PAW, cutoffs of 570 eV for the orbitals and 200 eV for the response, and the DFT code's own corrections for that cutoff and for the mesh. It takes the whole slab, without spin, in a cell 22 Å high, with the Γ point, and the free adsorbate in a box. rSE adds renormalised single excitations.", "the functionals": "Plane-wave PAW DFT, with a dipole correction and Gaussian smearing of 0.01 eV, extrapolated to none. r²SCAN+rVV10 relaxed the slabs at a cutoff of 570 eV with the Γ point. rev-vdW-DF2, RPBE-D3, HSE06-D3 and ωB97M-V are self-consistent single points on those structures, at 510 eV (570 for ωB97M-V). D3 is the dftd3 library's, with zero damping for RPBE and Becke–Johnson damping for HSE06. The free adsorbate is in a box, at Γ, relaxed from a conformer that the learned potential OrbMol chose. The DFT code's cutoffs are the middle of a smooth edge, and its single points have its search for lower electronic states. The slab's runs have no spin, and that with the adsorbate was tested for a magnetic state."}, "known_errors": {"beyond DFT": "Against 25 measured energies of small molecules on bare MgO, TiO₂ and ZnO, RPA+rSE erred by 0.15 eV (24%) on average, nearly all by binding too strongly, which met our marks; RPA erred by 0.09 eV (15%) on average, which met our marks; r²SCAN+rVV10 erred by 0.12 eV (20%) in the same cases. In 76 adsorptions on covalent faces, mostly weak ones (with a median of 0.4 eV), correcting a cluster to CCSD(T) moved RPA+rSE by 0.03 eV (6%) on average, and the RPA alone lay 0.09 eV (17%) from the result. In tests of convergence alone, a finer mesh or a higher response cutoff moved the RPA by 0.01 eV (1%) on average.", "the functionals": "Against 25 measured energies of small molecules on bare MgO, TiO₂ and ZnO, r²SCAN+rVV10 passed our check. It missed them by 0.12 eV on average (20% of their mean), always binding too strongly, and changes between like cases by 0.08 eV (23%). The other methods' errors in the energies were 9% in rev-vdW-DF2, 17% in RPBE-D3, 24% in HSE06-D3 and 19% in ωB97M-V. In 76 adsorptions of molecules on silicon and, less often, its oxide and nitride, mostly weak ones, the mean differences from our values corrected to CCSD(T) were 8% (0.05 eV) for r²SCAN+rVV10, 10% for rev-vdW-DF2, 12% for ωB97M-V, 15% for RPBE-D3 and 17% for HSE06-D3. In 70 random cases, two searches that were at least as thorough as this one differed by over 0.05 eV in five (by up to 1.2 eV, or about 50%), and in a sixth only one of them found a minimum with the molecule whole. So a lower structure is missed in a few per cent or more. In 25 cases, 1.3 to 2 times the area moved the energy by 0.02 eV on average (1%), and 0.19 at most. In 27 cases on nine crystalline faces, a slab half as thick again moved it by 0.01 eV on average (1%) and 0.08 at most, but on rutile TiO₂(110) the thickness moved it by up to 0.3 eV (12%)."}, "adsorption_energy_eV": {"RPA+rSE": -2.17, "RPA": -2.06, "r²SCAN+rVV10": -2.2, "rev-vdW-DF2": -2.02, "RPBE-D3": -1.97, "HSE06-D3": -2.25, "ωB97M-V": -2.2}, "agreement": "All the methods agree on the sign.", "parts_of_RPA+rSE_eV": {"without_correlation": -1.39, "RPA_correlation": -0.67, "single_excitations": -0.11}, "structure": {"about": "In Å, from the slab's nearest atom, with z along the outward normal.", "cell_ang": [[12.576, 0.0, 0.0], [-6.288, 10.891, 0.0], [0.0, 0.0, 28.0]], "adsorbate": ["C -1.33 0.43 2.47", "N -0.01 0.01 1.96", "C 1.09 0.86 2.48", "H -2.10 -0.22 2.05", "H -1.36 0.40 3.56", "H -1.52 1.44 2.12", "H 0.16 -0.95 2.25", "H 2.04 0.49 2.11", "H 1.08 0.88 3.57", "H 0.94 1.87 2.09"], "nearest_atoms_of_the_slab": ["Al 0.00 0.00 0.00", "O -1.28 -1.05 -0.47", "O 1.55 -0.58 -0.47", "O -0.27 1.63 -0.46", "O 2.29 2.04 -0.43", "O -2.91 0.97 -0.43", "O -3.86 -1.45 -0.44", "O 0.68 4.07 -0.44", "O 4.20 0.11 -0.44", "O 0.62 -3.00 -0.43", "O -2.19 3.59 -0.44", "Al 2.67 0.52 -1.31", "Al -1.78 2.06 -1.31", "Al -2.67 -0.51 -1.59", "Al 0.89 2.57 -1.59", "Al 3.59 3.12 -0.38", "Al -4.49 1.56 -0.38"]}, "run_times": ["the RPA on PBEsol's orbitals, in the DFT code, 2 runs (140 to 150 atoms): 59 to 66 s each on one H200.", "the RPA on PBEsol's orbitals, for the free adsorbate, in the DFT code (10 atoms): 26 s on one H100."]}